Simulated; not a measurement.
{"material": "amorphous Si₉₁Sr₉ oxynitride with 60% N", "nominal_atomic_percent": {"N": 35.7, "O": 23.8, "Si": 36.85, "Sr": 3.64}, "how_its_cells_were_made": "The learned potential PET-MAD-S 1.6 cooled 6 melts of about 101 atoms (starting temperature 3600 to 4300 K) at 80 to 96 K/ps, with its pressure corrected to DFT's, to 45% of their starting temperature, and then to 300 K in a few ps. VASP, in r²SCAN+rVV10 without spin, then relaxed each glass's atoms and volume at 0 K. Springs kept the hot anions from pairing. So fast a quench leaves more disorder than a real glass has, and the composition may really crystallise or unmix.", "cell": "Number 5 of 6. One cell's values scatter about the glass's.", "atoms_in_the_cell": {"N": 36, "O": 25, "Si": 38, "Sr": 3}, "structure": {"method": "A learned potential's quench, last relaxed in r²SCAN+rVV10 by our DFT code.", "cubic_cell_side_angstrom": 10.726, "positions_angstrom": {"N": [[8.65, 2.4, 0.53], [5.76, 9.6, 7.57], [2.23, 5.8, 6.0], [1.95, 7.93, 10.39], [8.41, 10.49, 7.0], [5.36, 7.44, 3.56], [1.7, 2.86, 1.85], [1.13, 3.1, 4.89], [8.16, 5.19, 10.68], [2.7, 9.62, 7.63], [9.52, 4.73, 4.49], [3.97, 8.28, 5.79], [10.14, 6.55, 9.09], [7.55, 3.73, 2.32], [7.75, 0.94, 2.94], [7.24, 8.98, 2.72], [9.46, 9.32, 9.54], [9.64, 1.24, 8.62], [1.05, 8.88, 5.11], [8.19, 7.8, 7.56], [9.07, 2.59, 5.96], [7.99, 6.38, 3.18], [5.2, 10.45, 3.65], [7.82, 7.8, 10.49], [6.29, 3.27, 10.29], [4.23, 9.58, 9.86], [10.4, 3.69, 9.56], [6.75, 4.21, 4.89], [7.14, 2.41, 7.4], [5.16, 6.23, 6.47], [5.39, 0.81, 1.22], [5.16, 1.38, 9.17], [6.9, 8.32, 5.36], [0.81, 0.43, 3.28], [10.01, 2.52, 3.03], [5.36, 2.17, 3.89]], "O": [[1.74, 5.4, 9.24], [4.66, 4.88, 3.18], [3.83, 3.69, 5.41], [2.83, 9.61, 1.65], [3.38, 7.2, 8.29], [4.29, 0.44, 6.09], [2.98, 1.33, 4.09], [7.64, 4.98, 7.23], [2.25, 2.95, 9.8], [0.22, 5.81, 0.54], [5.69, 6.17, 1.01], [8.9, 10.16, 1.13], [0.94, 8.23, 2.44], [5.05, 8.95, 1.33], [3.21, 6.78, 1.87], [9.59, 9.42, 3.59], [6.94, 10.32, 9.96], [0.17, 9.48, 7.53], [1.28, 0.67, 6.06], [6.12, 6.18, 9.17], [1.75, 3.54, 7.4], [0.15, 1.25, 0.49], [5.25, 4.1, 8.02], [3.05, 0.84, 0.3], [4.09, 3.12, 0.68]], "Si": [[3.44, 6.79, 6.64], [6.93, 6.42, 10.62], [5.41, 7.52, 5.36], [7.35, 9.09, 6.89], [5.19, 2.03, 0.08], [5.56, 9.06, 2.82], [3.02, 8.67, 9.06], [7.36, 7.7, 3.78], [8.56, 1.48, 7.21], [9.9, 2.06, 10.14], [0.91, 6.64, 9.97], [2.28, 4.09, 5.93], [0.53, 1.69, 2.09], [2.62, 2.37, 0.58], [10.11, 3.18, 4.7], [5.56, 10.39, 9.09], [9.68, 10.28, 8.21], [7.67, 3.63, 6.24], [8.53, 2.31, 2.28], [8.16, 9.47, 10.61], [4.07, 10.28, 0.76], [6.03, 2.74, 8.61], [6.03, 1.02, 2.8], [7.57, 3.71, 0.57], [9.76, 5.19, 10.16], [1.36, 9.8, 6.47], [1.27, 3.84, 8.9], [0.53, 9.45, 3.62], [8.44, 10.11, 2.68], [2.23, 8.16, 1.43], [1.5, 1.37, 4.61], [4.75, 6.31, 2.41], [5.14, 3.78, 4.37], [7.97, 4.82, 3.7], [4.42, 0.9, 4.56], [6.14, 5.49, 7.65], [8.9, 7.77, 9.05], [4.21, 9.68, 6.75]], "Sr": [[10.18, 6.9, 6.06], [0.96, 5.02, 2.83], [4.03, 5.14, 10.03]]}}, "density": {"method": "The volume that VASP's r²SCAN+rVV10 gave after the learned potential's quench.", "known_error": "It was 4% from the measured density (root mean square) in 45 oxide glasses and dense films.", "g_per_cm3": 3.01}, "thermal_conductivity": {"method": "Calculated by the harmonic theory of Allen and Feldman, in r²SCAN+rVV10 without spin, by our plane-wave PAW DFT code. That relaxed the cell's atoms again at its volume, to 0.003 eV/Å, and found its force constants by perturbation theory, at 500 eV and Γ. They were interpolated to 4×4×4 wavevectors, with the long-ranged forces of the Born charges. A mode's diffusivity sums its couplings to the others by the heat flux, and we gave that sum's delta function a Gaussian's standard deviation of 1.7 meV, which is four spacings of the lower half of the modes. The modes have Bose–Einstein statistics, and the structure is frozen at every temperature. Anharmonicity, the long free paths of sound waves, any electrons' heat and a film's interfaces are left out.", "known_error": "It usually reads low, and it failed its check on films. For about 55 bulk oxide glasses at room temperature, it gave a median 0.8 of the measured value, and 0.65 to 1.1 for eight in ten. About a quarter of those were measured as diffusivities, which we multiplied by our own heat capacities. For 19 oxide and nitride films the median was 0.8 too, but that range was 0.5 to 1.6, and it predicted the changes between one laboratory's films no better than assuming none. In–Zn and In–Ga–Zn oxides read 0.45 to 0.75, and no oxide of Hf or Zr could be checked. Other temperatures are nearly unchecked, and the cold values can be much lower still, as Si₃N₄'s was at 100 K.", "at_300_k_w_per_m_k": 1.09, "along_x_y_and_z_at_300_k_w_per_m_k": [1.08, 1.09, 1.1], "by_temperature_w_per_m_k": {"100 K": 0.413, "150 K": 0.654, "200 K": 0.84, "250 K": 0.981, "300 K": 1.09, "400 K": 1.24, "500 K": 1.33, "600 K": 1.39}}, "dielectric_response": {"method": "Perturbation theory in r²SCAN+rVV10 by our DFT code, on a shifted 2×2×2 mesh, with the ions' part from the harmonic modes at Γ. One soft mode can dominate that part in a cell.", "known_error": "These weren't themselves checked against measurements. In 356 oxide cells both constants were a median 2% above those of a method in VASP, whose static constant erred by about 25% against measured oxides. That one was 1.6 to 1.8 times too high for five of nine films with much La or Zr, and only 0.4 to 0.6 of the four highest measured constants, those of Nb₂O₅, SrTa₂O₆, LaLuO₃ and a bismuth borate.", "electronic_dielectric_constant": 3.36, "static_dielectric_constant": 7.73, "mean_born_charges_e": {"N": -2.27, "O": -1.94, "Si": 3.22, "Sr": 2.55}}, "run_times": ["r²SCAN+rVV10 relaxation, perturbation theory with a field and Allen–Feldman sums in our DFT code (102 atoms): 355 s on 16 vCPUs (AMD EPYC)."]}